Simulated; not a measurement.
{"formula": "K2Mg2AsP", "space_group": "P4mm", "property": "point defect", "of": {"defect": "P on As's site"}, "method": {"name": "r²SCAN+rVV10 supercell at one k-point, searched from several starting structures in PBEsol, corrected for its size, and set against HSE06's band edges", "program": "VASP 6.6.1, with our DFT code for the band edges and the permittivity, and pydefect 0.10.1 for the correction"}, "notes": ["Charges from +2 to −2 were calculated, in a supercell of 48 atoms whose images lie 11.8 Å apart. There, at one mean-value k-point, away from Γ, VASP relaxed 16 defect structures with PBEsol, and then, with r²SCAN+rVV10, the best at each charge that the defect held. A relaxation stops, often at its first step in the second functional, once it is predicted to gain under 4 meV more in the first or 8 meV in the second, and that gain is counted. One that runs out of steps may have up to 50 meV left. The size correction (after Kumagai and Oba) uses a static permittivity of 8.2 to 11.2 by axis.", "An electron that might trap itself beside it wasn't sought. Only the nearest neighbours are listed, so longer bonds may be left out.", "The remaining notes are on the crystal's structure and ground state.", "The gap in r²SCAN+rVV10 is typically 20 to 30% too narrow, by our tests."], "caution": "Some of these results are doubtful; see the notes after them.", "values": {"host_band_gap_eV": 2.27, "stable_charges": [0], "transition_levels": [], "formation_energy_with_fermi_level_at_valence_band_top_eV": {"0": 0.02}, "formation_energy_with_fermi_level_in_mid_gap_eV": 0.02, "growth_for_these_energies": {"favours_the_defect": "most", "chemical_potentials_from_elements_at_0_K_eV": {"P": -0.26, "As": -0.37}, "in_equilibrium_with": ["solid KMgAs from the Materials Project", "solid KMgP from the Materials Project"]}}, "structure": {"cell": {"a": 4.481, "c": 7.607}, "sites": [["K", "1a", 0, 0, 0], ["K", "1b", 0.5, 0.5, 0.2791], ["Mg", "2c", 0.5, 0, 0.645], ["As", "1a", 0, 0, 0.4495], ["P", "1b", 0.5, 0.5, 0.8278]], "relaxed_in": "r²SCAN+rVV10", "starting_structure": "a calculated one from the Open Quantum Materials Database"}, "ground_state": {"method": "r²SCAN+rVV10", "program": "our DFT code", "energy_above_hull_meV_per_atom": 2, "magnetic_order": "none"}, "notes_on_the_results": {"notes": ["Aligned by the mean electrostatic potential, HSE06's valence-band top lies 0.25 eV below r²SCAN+rVV10's, and its conduction-band bottom level with r²SCAN+rVV10's, whose gap is 2.03 eV with the supercell's settings. Unless it is said below, a deep level stays put while those edges move, so its depth changes by that edge's shift.", "The defect is neutral at every Fermi level, with no level in the gap.", "At a charge of 0, it has 4 Mg at 2.62 Å and 5 K at 3.44 to 3.47 Å, where As had 4 Mg at 2.69 Å and 5 K at 3.42 Å.", "These energies put the crystal 2 meV per atom above its competing phases of other formulas, which is within the functional's error, so it is taken as level with them, which narrows the chemical potentials' range or fixes them.", "With the Fermi level at the valence-band top, the formation energy is 1.54 eV at a charge of +2. By these runs that charge is never stable, and in a larger cell the defect may not keep it."], "on_the_method": {"known_error": "This sort of defect wasn't checked systematically, but donors' levels deeper than 0.1 eV were 0.4 eV from measured ones on average, and anion vacancies' 0.6 eV; formation energies were 0.5 eV off for Schottky and Frenkel pairs, nearly all in halides, and a like calculation of neutral oxygen vacancies was 0.8 eV off."}}, "run_times": {"this_property": ["Our DFT code, r²SCAN single point, 2 runs (6 atoms): 7 s (75 k-points) and 12 s (294 k-points) on 4 vCPUs (Intel Xeon).", "Our DFT code, r²SCAN single point with band energies, 3 runs (6 atoms): from 5 s (128 k-points, bands at 4 k-points) to 18 s (75 k-points, bands at 64 k-points) on 4 vCPUs, summing to 29 s.", "Our DFT code, HSE06 single point with band energies (6 atoms, 75 k-points, bands at 2 k-points): 14 s on 16 vCPUs (AMD EPYC).", "Our DFT code, r²SCAN DFPT Γ-point phonons, permittivity and Born charges with their ground state (6 atoms, 100 k-points, further k-points of its own for the field's response): 39 s on 4 vCPUs (AMD EPYC).", "pydefect, finite-size charge corrections, 16 runs: 2 to 3 s each on 4 vCPUs (AMD EPYC), summing to 40 s.", "Its runs, timed or not, include those on the perfect crystal, and any on an element, but not those behind its hull of competing phases."]}}